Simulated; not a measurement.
{"series": "Grain boundaries in Cu (fcc): the misorientation of the (310) twin, on other planes through [001]", "what_changes": "the plane's inclination to (310)", "about": "These values are gathered from the members' own records, and the series may have further members that aren't given here. A pair of members is compared in the methods that have both. The methods disagree on it if two put it in opposite orders, each by more than any stated margin, and it's otherwise too close to tell if one is within that margin. Signs are counted likewise. A percentage is null where the mean size is within the margin. Agreement between methods doesn't show that they're right.", "quantities": [{"quantity": "the boundary's energy, in J/m²", "methods_and_checks": ["DFT at 0 K in the DFT code, on the lowest form that a search with potentials found, but for any that was set aside. r²SCAN relaxed it, and PBEsol and RPBE are single points, scaled to their own bulk volumes. The parted faces keep the boundary's repeat, with no larger reconstruction, and may keep part of the boundary. This sort missed its lab check, of clean boundaries in metals. The median of three of our higher-energy boundaries stood for a polycrystal. The energies were measured hot, and ours are at 0 K. Works of separation are unchecked."], "members": [{"member": "0.0°, Σ5 (310)[001] symmetric tilt boundary", "r²SCAN": 0.972, "PBEsol": 1.017, "RPBE": 0.787}, {"member": "11.3°, Σ5 (740)/(810)[001] asymmetric tilt boundary", "r²SCAN": 1.017, "PBEsol": 1.064, "RPBE": 0.823}, {"member": "18.4°, Σ5 (430)/(100)[001] asymmetric tilt boundary", "r²SCAN": 1.014, "PBEsol": 1.058, "RPBE": 0.82}, {"member": "26.6°, Σ5 (110)/(7-10)[001] asymmetric tilt boundary", "r²SCAN": 1.044, "PBEsol": 1.091, "RPBE": 0.846}, {"member": "31.0°, Σ5 (670)/(9-20)[001] asymmetric tilt boundary", "r²SCAN": 1.066, "PBEsol": 1.119, "RPBE": 0.865}, {"member": "45.0°, Σ5 (210)[001] symmetric tilt boundary", "r²SCAN": 0.998, "PBEsol": 1.052, "RPBE": 0.813}], "agreement": {"margin": 0.02, "all methods": {"on_each_member's_sign": {"agree": 6, "disagree": 0}, "on_each_pair's_order": {"agree": 11, "disagree": 0, "too_close_to_tell": 4}}, "PBEsol against r²SCAN": {"on_each_member's_sign": {"agree": 6, "disagree": 0}, "on_each_pair's_order": {"agree": 12, "disagree": 0, "too_close_to_tell": 3}, "mean_difference": 0.0483, "mean_absolute_difference_as_percent_of_the_mean_size": 4.7, "mean_absolute_difference_in_changes_between_members_as_percent_of_their_mean_size": 12.1}, "RPBE against r²SCAN": {"on_each_member's_sign": {"agree": 6, "disagree": 0}, "on_each_pair's_order": {"agree": 11, "disagree": 0, "too_close_to_tell": 4}, "mean_difference": -0.193, "mean_absolute_difference_as_percent_of_the_mean_size": 18.9, "mean_absolute_difference_in_changes_between_members_as_percent_of_their_mean_size": 19.5}}}, {"quantity": "the work of separation, in J/m²", "methods_and_checks": ["DFT at 0 K in the DFT code, on the lowest form that a search with potentials found, but for any that was set aside. r²SCAN relaxed it, and PBEsol and RPBE are single points, scaled to their own bulk volumes. The parted faces keep the boundary's repeat, with no larger reconstruction, and may keep part of the boundary. This sort missed its lab check, of clean boundaries in metals. The median of three of our higher-energy boundaries stood for a polycrystal. The energies were measured hot, and ours are at 0 K. Works of separation are unchecked."], "members": [{"member": "0.0°, Σ5 (310)[001] symmetric tilt boundary", "r²SCAN": 2.82, "PBEsol": 2.97, "RPBE": 1.96}, {"member": "11.3°, Σ5 (740)/(810)[001] asymmetric tilt boundary", "r²SCAN": 2.83, "PBEsol": 2.97, "RPBE": 1.97}, {"member": "18.4°, Σ5 (430)/(100)[001] asymmetric tilt boundary", "r²SCAN": 2.79, "PBEsol": 2.94, "RPBE": 1.95}, {"member": "26.6°, Σ5 (110)/(7-10)[001] asymmetric tilt boundary", "r²SCAN": 2.83, "PBEsol": 2.98, "RPBE": 1.97}, {"member": "31.0°, Σ5 (670)/(9-20)[001] asymmetric tilt boundary", "r²SCAN": 2.76, "PBEsol": 2.9, "RPBE": 1.9}, {"member": "45.0°, Σ5 (210)[001] symmetric tilt boundary", "r²SCAN": 2.86, "PBEsol": 3.0, "RPBE": 1.99}], "agreement": {"margin": 0.04, "all methods": {"on_each_member's_sign": {"agree": 6, "disagree": 0}, "on_each_pair's_order": {"agree": 4, "disagree": 0, "too_close_to_tell": 11}}, "PBEsol against r²SCAN": {"on_each_member's_sign": {"agree": 6, "disagree": 0}, "on_each_pair's_order": {"agree": 5, "disagree": 0, "too_close_to_tell": 10}, "mean_difference": 0.145, "mean_absolute_difference_as_percent_of_the_mean_size": 5.2, "mean_absolute_difference_in_changes_between_members_as_percent_of_their_mean_size": 14.3}, "RPBE against r²SCAN": {"on_each_member's_sign": {"agree": 6, "disagree": 0}, "on_each_pair's_order": {"agree": 4, "disagree": 0, "too_close_to_tell": 11}, "mean_difference": -0.858, "mean_absolute_difference_as_percent_of_the_mean_size": 30.5, "mean_absolute_difference_in_changes_between_members_as_percent_of_their_mean_size": 23.8}}}, {"quantity": "the excess volume, in Å³/Å²", "methods_and_checks": ["DFT at 0 K in the DFT code, on the lowest form that a search with potentials found, but for any that was set aside. r²SCAN relaxed it, and PBEsol and RPBE are single points, scaled to their own bulk volumes. The parted faces keep the boundary's repeat, with no larger reconstruction, and may keep part of the boundary. This sort missed its lab check, of clean boundaries in metals. The median of three of our higher-energy boundaries stood for a polycrystal. The energies were measured hot, and ours are at 0 K. Works of separation are unchecked."], "members": [{"member": "0.0°, Σ5 (310)[001] symmetric tilt boundary", "r²SCAN": 0.33}, {"member": "11.3°, Σ5 (740)/(810)[001] asymmetric tilt boundary", "r²SCAN": 0.32}, {"member": "18.4°, Σ5 (430)/(100)[001] asymmetric tilt boundary", "r²SCAN": 0.31}, {"member": "26.6°, Σ5 (110)/(7-10)[001] asymmetric tilt boundary", "r²SCAN": 0.3}, {"member": "31.0°, Σ5 (670)/(9-20)[001] asymmetric tilt boundary", "r²SCAN": 0.32}, {"member": "45.0°, Σ5 (210)[001] symmetric tilt boundary", "r²SCAN": 0.35}]}]}